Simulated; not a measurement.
{"formula": "TiCu", "space_group": "Pm-3m", "property": "a calculation that gave no result", "of": {"calculation": "magnetocrystalline anisotropy", "settings": {"functional": "r2SCAN", "self-consistent": false}}, "method": {"name": "magnetocrystalline anisotropy, for the crystal as relaxed in r²SCAN", "program": "dft"}, "notes": ["The remaining notes are on the crystal's structure and ground state.", "r²SCAN can give a metal moments that are too large, or that the real one lacks, and can choose the wrong order."], "caution": "The crystal's structure or ground state is in some doubt; see the notes after the results.", "structure": {"cell": {"a": 3.063}, "sites": [["Ti", "1a", 0, 0, 0], ["Cu", "1b", 0.5, 0.5, 0.5]], "relaxed_in": "r²SCAN", "starting_structure": "a calculated one from the Alexandria database"}, "ground_state": {"method": "r²SCAN", "program": "dft", "energy_above_hull_meV_per_atom": 54, "magnetic_order": "ferromagnetic"}, "notes_on_the_results": {"notes": ["No orbital moments are given, since the spins' response to spin–orbit coupling could not be solved. By its cubic symmetry the crystal has no anisotropy of second order.", "The remaining notes are on the crystal's structure and ground state.", "The crystal lies 54 meV per atom above another structure of this formula, a measured one (COD 1524654) in space group P4/nmm."]}, "run_times": {"this_calculation": ["r²SCAN single point with force-theorem magnetic anisotropy, stopped by an error (2 atoms, 1,372 k-points, spin-polarised): 4 s on 16 vCPUs (Intel Xeon)."]}}